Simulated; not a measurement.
{"material": "amorphous N₂₉H₂₇C₂₃Si₂₁ at 2.923 g/cm³", "family": "covalent amorphous films", "design": {"base": "Si", "second": "N", "second_percent": 29, "third": "H", "third_percent": 27, "fourth": "C", "fourth_percent": 23, "packing": 105}, "nominal_atomic_percent": {"C": 23.0, "H": 27.0, "N": 29.0, "Si": 21.0}, "method": "One cell of this glass, which learned potentials quenched from the melt and DFT then relaxed. One cell's values scatter about the glass's. Springs hindered gas molecules from forming while it was hot, and where there is Si they also hinder any O from bonding to C or H. The density is an input. So fast a quench leaves far more dangling bonds than a real film has, and the composition may really crystallise or unmix. VASP then calculated the cells in r²SCAN+rVV10 at one k-point, without spin. A cell counts as relaxed if no force is over 0.15 eV/Å. A learned potential proposes how the ions follow a strain or a field, and directions in which it slides are pinned. That can leave one cell's modulus a fifth too high. The moduli are Voigt's averages, an upper bound. Neighbours are counted within 0.4 Å of the sum of their covalent radii but not across four-membered rings, and their means are over the atoms other than hydrogen. The mean bond length averages each kind of bond's median, and leaves out bonds to hydrogen. The formation energy is from the elements' crystals and molecules, whose runs had their own cutoff and k-meshes, with no correction. The electrons' responses are plain r²SCAN's. The spectrum is of independent electrons on a finer mesh, with the empty bands raised by HSE06's shift. The index is at 633 nm, from ε∞ in a finite field, with that spectrum's dispersion. A defect's absorption can pull a cell's index below √ε∞.", "check_against_measurements": {"summary": "Against measurements on deposited films, at their measured densities, this method's mean error, and its root-mean-square error in a change, were: Young's modulus 15% high and 31% (9 cases, and 4 with no value); index 31% high and 76% (10 cases, and 7 with no value); dielectric constant κ 4% low and 23% (13 cases, and 1 with no value). Over amorphous materials of all sorts, they were 1% high and 2% for 50 bond lengths, and 1% high and 13% for 53 coordination numbers. The index did no better than predicting no change. No formation energy or thermal conductivity was compared.", "properties": {"Young's modulus": {"bar": "missed, with an error in a change of 31%, against a bar of 22% and 143% for predicting no change", "least_change_taken_as_resolved": "37%"}, "dielectric constant κ": {"bar": "missed, with an error in a change of 23%, against a bar of 15% and 40% for predicting no change", "least_change_taken_as_resolved": "27%"}, "mean bond length": {"bar": "missed, with an error in a change of 2.7% among films, against a bar of 2% and 22% for predicting no change", "least_change_taken_as_resolved": "4%"}, "mean coordination number": {"bar": "missed, with an error in a change of 13% (15% among films), against a bar of 10% and 69% for predicting no change", "least_change_taken_as_resolved": "17%"}}, "failed": {"refractive index": "an error in a change of 76%, against a bar of 3.5% and 18% for predicting no change"}}, "atoms_in_the_cell": {"C": 28, "H": 32, "N": 36, "Si": 26}, "density_g_per_cm3": 2.923, "youngs_modulus_gpa": 263.768, "mean_coordination": 3.533, "mean_bond_length_angstrom": 1.666, "formation_energy_ev_per_atom": -0.428, "pressure_gpa": 16.244, "bulk_modulus_gpa": 208.357, "shear_modulus_gpa": 102.314, "hse06_gap_between_levels_at_gamma_ev": 0.984, "failures": ["It gave no response to a field. Its ε∞ was very uneven or far too large, as a level in the gap can make it, and is left out."], "structure_from_the_learned_potential": {"cubic_cell_side_angstrom": 9.693, "positions_angstrom": {"C": [[4.582, 9.257, 1.584], [9.366, 9.683, 3.547], [5.286, 0.144, 2.691], [6.287, 6.915, 5.008], [1.946, 9.176, 4.31], [2.535, 6.525, 2.805], [6.584, 9.408, 2.978], [5.502, 1.502, 4.751], [4.978, 6.729, 5.703], [1.689, 0.034, 5.655], [8.492, 9.057, 4.39], [4.724, 2.173, 5.893], [4.78, 3.655, 6.079], [1.058, 9.335, 3.304], [7.245, 8.545, 2.13], [3.025, 0.47, 6.163], [6.147, 0.203, 5.229], [7.835, 5.086, 6.873], [3.957, 6.808, 3.38], [8.839, 1.21, 2.884], [8.487, 7.656, 4.952], [7.141, 9.522, 4.254], [2.104, 2.527, 5.797], [1.88, 5.672, 3.809], [3.325, 1.728, 5.861], [4.714, 1.22, 3.49], [2.701, 5.73, 4.952], [3.879, 6.424, 4.774]], "H": [[3.65, 1.031, 3.666], [7.1, 1.878, 6.311], [6.035, 4.009, 4.299], [8.314, 6.974, 4.1], [6.643, 5.959, 4.642], [8.165, 8.088, 2.464], [6.526, 9.054, 7.408], [5.091, 5.95, 6.436], [2.465, 5.228, 5.86], [6.158, 7.542, 4.133], [6.324, 2.137, 4.476], [6.587, 0.31, 6.209], [4.133, 4.183, 5.403], [3.703, 4.188, 3.678], [9.62, 1.901, 2.692], [4.714, 7.621, 6.275], [2.969, 8.914, 4.098], [4.288, 8.216, 1.706], [4.341, 7.812, 3.269], [2.557, 9.125, 2.061], [2.091, 3.319, 5.077], [8.099, 1.667, 3.536], [8.344, 1.008, 1.937], [2.405, 2.652, 3.664], [1.955, 7.443, 2.723], [3.709, 0.145, 1.379], [0.733, 7.011, 4.75], [5.198, 1.775, 6.807], [5.386, 9.123, 5.277], [5.763, 4.09, 5.962], [4.731, 0.226, 7.058], [0.826, 1.575, 4.479]], "N": [[9.055, 4.209, 2.473], [6.799, 8.149, 0.95], [5.214, 1.019, 9.195], [9.017, 6.456, 0.912], [0.745, 1.94, 0.668], [6.382, 2.784, 1.595], [4.498, 4.092, 3.06], [7.979, 2.287, 6.053], [3.457, 2.311, 1.204], [6.647, 5.557, 2.035], [8.536, 4.007, 9.555], [0.084, 7.176, 5.535], [9.236, 7.089, 7.876], [3.854, 5.513, 8.02], [3.917, 9.371, 6.823], [0.357, 2.411, 7.823], [3.154, 2.902, 8.346], [1.252, 4.946, 7.477], [9.62, 4.348, 5.202], [7.33, 7.537, 5.836], [7.88, 1.447, 9.181], [1.049, 1.475, 5.473], [6.635, 6.116, 8.965], [7.032, 3.959, 4.145], [1.824, 6.869, 9.598], [9.131, 9.637, 7.082], [5.945, 3.523, 8.612], [2.489, 0.226, 9.148], [4.225, 5.709, 0.852], [1.524, 4.502, 0.903], [4.494, 7.946, 8.917], [1.567, 9.293, 2.01], [2.088, 7.676, 7.279], [1.593, 2.954, 3.153], [9.506, 9.019, 0.002], [6.897, 8.674, 8.279]], "Si": [[9.238, 2.474, 9.281], [1.122, 0.271, 0.518], [9.533, 4.831, 0.984], [0.655, 8.443, 6.67], [0.629, 4.338, 3.67], [7.523, 6.976, 7.473], [4.845, 6.329, 9.109], [9.584, 5.554, 6.564], [4.781, 2.616, 2.273], [0.175, 7.369, 9.453], [8.335, 9.596, 8.587], [1.885, 2.921, 1.482], [3.155, 8.663, 8.173], [7.319, 6.54, 0.846], [1.732, 3.276, 7.458], [2.261, 6.164, 8.042], [4.429, 3.899, 7.837], [4.96, 5.577, 2.367], [7.348, 4.021, 2.5], [3.562, 1.576, 9.346], [5.578, 9.029, 9.673], [9.358, 1.53, 6.572], [6.383, 2.193, 9.63], [2.529, 5.878, 1.101], [7.299, 4.535, 8.451], [8.009, 3.903, 5.515]]}}, "structure_relaxed_by_dft": {"cubic_cell_side_angstrom": 9.693, "positions_angstrom": {"C": [[4.564, 9.249, 1.565], [9.366, 9.618, 3.548], [5.275, 0.148, 2.696], [6.256, 6.888, 5.049], [1.978, 9.168, 4.31], [2.561, 6.593, 2.742], [6.574, 9.464, 2.976], [5.466, 1.485, 4.756], [4.927, 6.691, 5.701], [1.722, 0.058, 5.642], [8.472, 9.034, 4.43], [4.749, 2.181, 5.926], [4.793, 3.672, 6.092], [1.067, 9.297, 3.32], [7.206, 8.529, 2.188], [3.045, 0.481, 6.172], [6.09, 0.146, 5.222], [7.818, 5.052, 6.864], [3.979, 6.81, 3.361], [8.896, 1.187, 2.894], [8.489, 7.643, 5.056], [7.142, 9.511, 4.279], [2.131, 2.549, 5.79], [1.681, 5.917, 3.778], [3.344, 1.745, 5.92], [4.663, 1.227, 3.503], [2.627, 5.808, 4.942], [3.819, 6.389, 4.757]], "H": [[3.608, 1.007, 3.705], [7.483, 1.617, 5.397], [6.046, 3.975, 4.32], [8.303, 6.961, 4.195], [6.644, 5.928, 4.7], [8.093, 8.039, 2.57], [6.541, 9.11, 7.465], [5.021, 5.928, 6.451], [2.332, 5.344, 5.855], [6.15, 7.506, 4.163], [6.281, 2.12, 4.447], [6.461, 0.268, 6.234], [4.125, 4.208, 5.438], [3.727, 4.214, 3.715], [0.021, 1.862, 2.754], [4.636, 7.604, 6.23], [3.003, 8.911, 4.083], [4.16, 8.25, 1.742], [4.357, 7.829, 3.33], [2.617, 9.318, 2.116], [2.155, 3.332, 5.057], [8.148, 1.66, 3.527], [8.405, 1.058, 1.931], [2.355, 2.525, 3.66], [2.128, 7.558, 2.529], [3.731, 0.184, 1.333], [0.919, 6.639, 4.094], [5.264, 1.783, 6.815], [5.298, 9.089, 5.174], [5.777, 4.114, 6.005], [4.746, 0.201, 7.072], [0.814, 1.588, 4.49]], "N": [[9.052, 4.14, 2.477], [6.78, 8.117, 1.008], [5.215, 1.028, 9.179], [9.035, 6.456, 1.035], [0.757, 1.956, 0.648], [6.358, 2.775, 1.598], [4.496, 4.113, 3.064], [7.996, 2.223, 6.017], [3.462, 2.333, 1.187], [6.655, 5.517, 2.037], [8.521, 4.026, 9.574], [0.008, 7.201, 5.68], [9.13, 6.978, 8.066], [3.824, 5.518, 8.034], [3.927, 9.357, 6.821], [0.318, 2.472, 7.801], [3.132, 2.92, 8.343], [1.239, 4.98, 7.468], [9.627, 4.386, 5.19], [7.247, 7.533, 5.902], [7.889, 1.454, 9.2], [1.085, 1.478, 5.471], [6.614, 6.125, 8.983], [7.037, 3.881, 4.149], [1.815, 6.866, 9.613], [9.213, 9.628, 7.149], [5.928, 3.542, 8.64], [2.493, 0.243, 9.159], [4.237, 5.68, 0.843], [1.515, 4.505, 0.89], [4.496, 7.941, 8.902], [1.609, 9.356, 2.037], [2.056, 7.711, 7.316], [1.656, 3.022, 3.137], [9.506, 9.024, 0.068], [6.903, 8.706, 8.33]], "Si": [[9.233, 2.497, 9.286], [1.131, 0.281, 0.539], [9.526, 4.828, 1.021], [0.701, 8.465, 6.589], [0.639, 4.361, 3.659], [7.508, 6.973, 7.536], [4.831, 6.328, 9.115], [9.558, 5.618, 6.559], [4.759, 2.618, 2.299], [0.161, 7.359, 9.529], [8.358, 9.592, 8.622], [1.896, 2.936, 1.468], [3.153, 8.679, 8.183], [7.338, 6.516, 0.879], [1.71, 3.324, 7.441], [2.236, 6.187, 8.053], [4.42, 3.913, 7.85], [4.97, 5.59, 2.372], [7.342, 3.978, 2.506], [3.569, 1.594, 9.333], [5.554, 9.034, 0.008], [9.379, 1.51, 6.586], [6.379, 2.193, 9.632], [2.541, 5.867, 1.094], [7.295, 4.535, 8.446], [8.034, 3.871, 5.517]]}}, "run_times": ["melt and quenches on learned NEPs in LAMMPS, and an anneal on PET-MAD-S 1.6, 6 runs (121 to 122 atoms): 5,522 to 7,152 s each on 4 vCPUs (AMD EPYC, Intel Xeon).", "r²SCAN+rVV10 relaxation in VASP, 6 runs (121 to 122 atoms): 237 to 1,025 s each on 16 vCPUs (AMD EPYC, Intel Xeon).", "r²SCAN response to a field in VASP, 4 runs (121 to 122 atoms): 330 to 872 s each on 16 vCPUs (AMD EPYC, Intel Xeon).", "r²SCAN+rVV10 force constants in VASP, 4 runs (121 to 122 atoms): 403 to 1,069 s each on 16 vCPUs (AMD EPYC, Intel Xeon).", "r²SCAN+rVV10 elastic constants in VASP, 6 runs (121 to 122 atoms): 514 to 861 s each on 16 vCPUs (AMD EPYC, Intel Xeon).", "HSE06 levels in VASP, 4 runs (121 to 122 atoms): 68 to 99 s each on 16 vCPUs (AMD EPYC, Intel Xeon).", "r²SCAN optical spectrum in VASP, 4 runs (121 to 122 atoms): 253 to 351 s each on 16 vCPUs (AMD EPYC, Intel Xeon)."]}